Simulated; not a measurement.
{"formula": "RbKSiSe3", "space_group": "C2/m", "property": "spin–orbit splittings at the band edges", "method": {"name": "r²SCAN with spin–orbit coupling", "program": "dft", "known_error": "In our tests on 11 semiconductors with no atom heavier than tellurium, r²SCAN's split-off energies were typically 5% under the measured ones (in Carrier and Wei, arXiv:cond-mat/0403409), while its gaps are usually too narrow, and its spin splittings have had only one test against measurement (Sakano et al., arXiv:1205.3005)."}, "notes": ["The bands, and so the gap, were made self-consistent with spin–orbit coupling, with no atom moved.", "The crystal has an inversion, which with time reversal keeps every level twofold, so no band's spins are split.", "Coordinates of k are in the reciprocal axes of the conventional cell.", "The remaining notes are on the crystal's structure and ground state.", "The gap in r²SCAN+rVV10 is typically 20 to 30% too narrow, by our tests."], "values": {"r²SCAN_gap_without_the_coupling_eV": 2.29, "r²SCAN_gap_with_the_coupling_eV": 2.29, "valence_top_at": "Γ", "conduction_bottom_at": "zone-boundary point k = (1, 0, −0.5)", "valence_spin_splitting_meV": 0, "valence_spin_splitting_coefficient_α_eV_Å": 0, "conduction_spin_splitting_meV": 0, "conduction_spin_splitting_coefficient_α_eV_Å": 0}, "structure": {"cell": {"a": 13.546, "b": 6.979, "c": 9.805, "beta": 125.83}, "sites": [["Rb", "4i", 0.1954, 0, 0.8186], ["K", "4i", 0.4152, 0, 0.6324], ["Si", "4i", 0.121, 0, 0.1864], ["Se", "4g", 0, 0.2483, 0], ["Se", "4i", 0.1164, 0, 0.4083], ["Se", "4i", 0.303, 0, 0.2348]], "relaxed_in": "r²SCAN+rVV10", "starting_structure": "a calculated one from the Open Quantum Materials Database"}, "ground_state": {"method": "r²SCAN+rVV10", "program": "dft", "energy_above_hull_meV_per_atom": 0, "magnetic_order": "none"}, "notes_on_the_results": {"notes": ["Without the coupling, neither edge is a threefold level that lies clear of the other bands, so no split-off energy is given."]}, "run_times": {"this_property": ["r²SCAN single point, 2 runs (12 atoms): 10 s (30 k-points) and 19 s (108 k-points) on 4 vCPUs (AMD EPYC).", "r²SCAN single point with band energies (12 atoms, 30 k-points, bands at 62 k-points): 10 s on 16 vCPUs (AMD EPYC).", "r²SCAN single point with band energies (12 atoms, 30 k-points, bands at 11 k-points): 12 s on 4 vCPUs (AMD EPYC).", "r²SCAN+SOC single point with band energies (12 atoms, 30 k-points, with a search for the band edges over many further k-points): 19 s on 16 vCPUs (AMD EPYC).", "Together these used 10 vCPU-minutes."]}}